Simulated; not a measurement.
{"subject": "Diffusion of one Ir adatom on Fe(110)", "series": ["Adatoms on Fe(110), in which the adatom changes", "Ir adatoms on metals' bcc (110) faces, in which the substrate's metal changes"], "substrate": "The cell has Fe₆₄ and one adatom, in 9.91 × 9.91 Å at 109°, and is 21.6 Å high. It was cut from the bcc crystal (a = 2.861 Å in RPBE), with close-packed rows along x, and its lowest 32 atoms are held. In RPBE the slab's moments of over 0.3 μB are all parallel. The clean slab was relaxed in each semilocal method, also from one random shake, which found nothing lower by over 0.02 eV. No other reconstruction was tried, whatever the real face does.", "method": {"RPBE": "Plane-wave PAW in the DFT code, with a cutoff of 420 eV (the middle of a smooth one), 3 × 3 k-points centred on Γ, Gaussian smearing of 0.15 eV extrapolated to zero, and a dipole correction. Spin is collinear, with a free moment. Each site and saddle is converged to 0.03 eV/Å on DFT's own forces, and each saddle's DFT curvature along its path is negative or nearly zero, unless a doubt says otherwise. Forces had an SCF tolerance of 1e-6 eV an atom, which is looser than the default. Each energy had the default, and the program's search for lower electronic states. In a magnetic slab that search keeps the order of the slab's moments.", "r²SCAN+rVV10": "Converged in the same way at its own lattice constant (-0.2%), with a cutoff of 570 eV. Its points began at RPBE's, and it had no search of its own for other sites or paths.", "search": "The learned potential PET-OMat-S v1.0.0, corrected to this case's 12 RPBE points, proposed the structures. From 6 unlike places it found 1 site and traced 2 paths between sites, and 1 exchange with one surface atom, of which DFT followed the lowest if it came within about 0.6 eV of the hops. Every energy here is DFT's, but which sites a saddle joins, and the stability of each point in other directions, rest on that corrected potential. An exchange that DFT didn't follow can still end far below the adatom's lowest site.", "left_out": "The energies have no zero-point or thermal part, and no spin–orbit coupling. The cell is neutral, and the surface has no defects but those named."}, "known_errors": ["Against 87 measured barriers on flat faces, mostly of metals, r²SCAN+rVV10's median error is 26% (0.08 eV), more often too high than too low, which misses our mark of 20%. Between cases that share an adatom or a substrate and differ by over 0.1 eV, it has the right order in 169 of 186 pairs, with a mean error of 47% of the mean difference. The measurements have errors too, and those of different laboratories sometimes differ severalfold. On the 67 that all three have, the median errors are 25% in r²SCAN+rVV10, 26% in PBEsol and 19% in RPBE.", "Against 26 measured adsorption energies of metal atoms, nearly all on metals, r²SCAN+rVV10's median error is 26% (0.53 eV; always guessing the measured median gives 15%), and it binds too strongly in 21. That misses our mark of 10%.", "A harder search from other starts, begun on another potential, was made for 24 random cases of this sort. It changed none of 31 barriers by over 0.03 eV, and 2 more had a value in only one of the searches. Rearranged structures are only met by chance, and it met one over 0.1 eV below the usual search's lowest in 1 of those cases. In one its lowest site was 1.6 eV (20%) higher.", "In 15 random cases on flat metals, two more layers with a finer k-mesh and more vacuum changed barriers by a mean of 0.01 eV (2% of their mean size) and at most 0.03 eV, and adsorption energies by a mean of 0.04 eV (1% or less of their mean size) and at most 0.14 eV. In 1 case the larger cell gave no barrier. In one more the two cells' lowest sites were unlike structures, 2.8 eV apart.", "In 11 random cases on flat metals, a wider cell changed barriers by a mean of 0.01 eV (3% of their mean size) and at most 0.07 eV, and adsorption energies by a mean of 0.04 eV (1% of their mean size) and at most 0.11 eV. In one more the two cells' lowest sites were unlike structures, 1.1 eV apart."], "meanings": "An adsorption energy is from the clean slab and the free atom, and is negative where the atom binds. A barrier for hopping is the highest saddle on the lowest route that was found from the adatom's lowest site to a copy of it, less that site's energy. A structure counts as rearranged, and not as a site, if an atom of the slab has left its place, or if the adatom lies over 2 Å below where it would touch the slab from above (by covalent radii).", "energies_eV": {"barrier for hopping, in the easiest direction": {"RPBE": 0.455, "r²SCAN+rVV10": 0.485}, "adsorption energy": {"RPBE": -5.89, "r²SCAN+rVV10": -6.95}}, "rates_per_second": {"about": "At 25, 100, 250 and 400 °C, for crossing one copy of that saddle from the site that its barrier counts from, by transition-state theory with no tunnelling or recrossing. Every method takes RPBE's prefactors, which treat the adatom alone, on a held slab, as a quantum harmonic oscillator. The prefactors haven't been checked against measurements, and an error of 0.1 eV in a barrier changes a rate 49-fold at 25 °C and 5.6-fold at 400 °C.", "hopping, in the easiest direction": {"prefactor": "1.7e12, 1.7e12, 1.7e12, 1.7e12 (from vibrations of 1.7, 2.7 and 4.6 THz at the site, and 2.6 and 4.7 THz across the saddle)", "RPBE": "3.5e4, 1.2e6, 7.2e7, 6.8e8", "r²SCAN+rVV10": "1.1e4, 4.9e5, 3.7e7, 4.1e8"}}, "routes_in_RPBE": {"barrier for hopping, in the easiest direction": "Routes of this height span the whole plane. On the corrected potential one of them has 1 move, of 2.5 Å, and advances by (-0.8, 2.3) Å."}, "sites_and_saddles_in_RPBE": {"lowest site": {"place": "a long bridge (the lattice's own site)", "nearest_neighbours_A": "1 Fe at 2.35, 1 Fe at 2.36, 1 Fe at 2.56, 1 Fe at 2.57", "height_over_the_clean_slab's_outermost_atom_A": 1.71, "most_displaced_atom_of_the_slab": "Fe, by 0.13 Å", "adatom's_Bader_charge_e": -0.66, "adatom's_Hirshfeld_moment_muB_along_the_top_layer's": 1.04, "change_in_the_work_function_eV": -0.12, "atoms_around_the_adatom_A": "Ir 0.00 0.00 0.00; Fe 0.89 1.26 -1.78; Fe -0.89 -1.26 -1.78; Fe 1.62 -1.15 -1.62; Fe -1.62 1.15 -1.62; Fe 0.00 0.00 -3.76; Fe 3.32 1.17 -1.69; Fe -0.01 3.52 -1.69; Fe 0.00 -3.52 -1.69; Fe -3.32 -1.17 -1.69"}, "saddle of the hop": {"energy_over_the_lowest_site_eV": 0.455, "place": "a short bridge", "nearest_neighbours_A": "2 Fe at 2.30", "height_over_the_clean_slab's_outermost_atom_A": 1.76, "most_displaced_atom_of_the_slab": "Fe, by 0.16 Å", "adatom's_Bader_charge_e": -0.61, "adatom's_Hirshfeld_moment_muB_along_the_top_layer's": 1.05, "change_in_the_work_function_eV": -0.13, "adatom's_rough_share_of_the_motion_along_the_path": 0.91, "atoms_around_the_adatom_A": "Ir 0.00 0.00 0.00; Fe -0.47 1.25 -1.87; Fe 0.48 -1.26 -1.86; Fe 1.98 1.11 -1.64; Fe -1.97 -1.13 -1.64; Fe -2.91 1.18 -1.74; Fe 2.92 -1.20 -1.74; Fe -1.24 -0.02 -3.82; Fe 1.25 0.00 -3.82; Fe 1.23 3.48 -1.77; Fe -1.22 -3.49 -1.77; Fe -1.26 3.50 -1.75; Fe 1.27 -3.53 -1.75"}}, "clean_surface": {"work_function_eV": {"RPBE": 4.62, "r²SCAN+rVV10": 4.99}, "top_layer's_d_band_centre_from_the_Fermi_level_eV": {"RPBE": {"Fe": -0.7}}, "largest_Hirshfeld_moment_of_an_atom_muB": {"RPBE": 2.73, "r²SCAN+rVV10": 2.88}}, "free_atom": {"moment_muB": {"RPBE": 3.0, "r²SCAN+rVV10": 3.0}}, "run_times": ["r²SCAN+rVV10 relaxation of a bulk metal in the DFT code (1 atoms): 10 s on 8 vCPUs (AMD EPYC).", "r²SCAN+rVV10 relaxation of a clean slab (64 atoms): 313 s on 16 vCPUs (AMD EPYC).", "RPBE relaxation of a bulk metal in the DFT code (1 atoms): 7 s on 8 vCPUs (AMD EPYC).", "RPBE relaxation of a clean slab, 2 runs (64 atoms): 170 to 349 s each on 16 vCPUs (Intel Xeon).", "search for sites and paths on the learned potential PET-OMat-S v1.0.0 (65 atoms): 86 s on 8 vCPUs (Intel Xeon).", "RPBE single points that steer the search in the DFT code, 2 runs (65 atoms): 15 to 26 s each on one H100.", "search for sites and paths on the learned potential PET-OMat-S v1.0.0, corrected to the DFT points so far, 2 runs (65 atoms): 210 to 217 s each on 8 vCPUs (AMD EPYC).", "RPBE points that settle a minimum, and its search for lower states, in the DFT code (65 atoms): 36 s on one H100.", "RPBE points that settle a saddle, and its search for lower states, in the DFT code (65 atoms): 110 s on one H100.", "RPBE single point of a clean slab, with the search for lower states, in the DFT code (64 atoms): 142 s on 16 vCPUs (AMD EPYC).", "RPBE states of a free atom in the DFT code (1 atoms): 49 s on 8 vCPUs (AMD EPYC).", "RPBE single points for the adatom's vibrations in the DFT code, 2 runs (65 atoms): 24 to 37 s each on one H100.", "r²SCAN+rVV10 single point of a clean slab, with the search for lower states, in the DFT code (64 atoms): 31 s on one H100.", "r²SCAN+rVV10 states of a free atom in the DFT code (1 atoms): 242 s on 8 vCPUs (AMD EPYC).", "r²SCAN+rVV10 points that settle a minimum, and its search for lower states, in the DFT code (65 atoms): 58 s on one H100.", "r²SCAN+rVV10 points that settle a saddle, and its search for lower states, in the DFT code (65 atoms): 71 s on one H100."]}